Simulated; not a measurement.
{"fragment": "CH3N(CH3)CH2CHNCH3", "formula": "C5H12N2", "face": "CoSi₂(111)", "about": "Part of a network of reactions for the thermal atomic layer deposition of CoSi2 on itself. The slab was cut from the crystal at rev-vdW-DF2's lattice (a = 5.349 Å), and is 10.7 Å thick, with its lowest 50% of atoms held and Si outermost. In rev-vdW-DF2 it had the lowest surface energy of 18 endings of 9 low-index faces that aren't polar, each in its smallest cell, at chemical potentials midway between those of the film's equilibria with its two neighbouring solids. In rev-vdW-DF2's tests of this slab with Cl, CO and an adatom, a finer k-mesh than the energies' moved an energy of adsorption by up to 0.02 eV (1.6%), a wider cell (where the site was the same) by 0.01 eV (1.2%), and more held layers by 0.09 eV (7.5%), where the percentages are of those energies' mean size.", "method": "Plane-wave PAW DFT. rev-vdW-DF2 made the structures and vibrations, from starts that learned potentials proposed, and r²SCAN+rVV10, optB88-vdW and RPBE are single points on those structures. optB88-vdW is close kin to rev-vdW-DF2, so their agreement shows little, and RPBE has no dispersion, so it binds large fragments too weakly. A star marks what is adsorbed. Each fragment is alone in its cell on a clean face, where a film that grows is crowded and rough. Energies are electronic, with no zero-point energy unless they say so. The slab is Co36Si72, with its lowest 54 atoms held, in a cell of 1.12 nm² by 27.5 Å, with a dipole correction. Its k-mesh is 2×2 shifted for structures and 3×3 shifted for energies, which are extrapolated from a Gaussian smearing of 0.2 eV. Each energy had a search for lower electronic states. rev-vdW-DF2's also tested for a magnet, and the other methods have spin only where it found one. Free molecules and solids were relaxed in rev-vdW-DF2 too, in cells and meshes of their own, and each method has one cutoff for them and the slab. Atoms count as bonded within 1.22 times the sum of their covalent radii plus 0.1 Å, and hollows of different stacking aren't told apart. Wavenumbers are with the slab held still, so by the reduced mass the stretch of a bond to one of its atoms is too low, by up to about half where that atom is much the lighter.", "search": "The learned potential PET-MAD relaxed 112 starts, which were made by docking it at random sites. It then tried 96 changes to the lowest. Another learned potential relaxed 144 more starts. DFT relaxed 4 of the proposed structures.", "known_errors": ["Against 9 binding energies of H, O and small molecules on Ru, Rh and Ir, derived from measurements, the mean absolute error was 0.33 eV (29% of the mean size) in rev-vdW-DF2, 0.49 (43%) in r²SCAN+rVV10, 0.33 (29%) in optB88-vdW and 0.29 (25%) in RPBE. In rev-vdW-DF2, all of them were too strong. RPBE's error is mostly that of NH₃ and two alkanes, which it binds too weakly or not at all. In rev-vdW-DF2, 7 differences between them of over 0.2 eV (0.61 on average) were 25% off, and 100% had the right sign. So rev-vdW-DF2 missed our pass mark (0.2 eV and 25%, with differences under 50% off and 85% right in sign). Trends between faces are barely tested. No measured case had a halogen, a precursor or a large ligand, or was on Mo or a compound.", "A random 75 early fragments were searched again, about three times as hard and from another seed. In rev-vdW-DF2 that found a state over 0.1 eV lower (3% of a mean formation energy) in 6 of them, by at most 0.8 eV. The larger ones among them had had about 50 to 65 starts on PET-MAD, where later ones have 112."], "first_starts_that_became_something_else_on_PET-MAD": {"CH3N(CH3)CH2CNCH3* + H*": 1}, "adsorption_energy_eV": {"reaction": "CH3N(CH3)CH2CHNCH3(g) → CH3N(CH3)CH2CHNCH3*", "rev-vdW-DF2": -2.07, "r²SCAN+rVV10": -2.45, "optB88-vdW": -2.04, "RPBE": -0.35, "range": "2.10 eV, 122% of their mean size (0.41 eV without RPBE)", "signs": "agree"}, "formation_energy_eV": {"reaction": "5 CH4(g) + 2 NH3(g) → CH3N(CH3)CH2CHNCH3* + 7 H2(g)", "rev-vdW-DF2": 3.94, "r²SCAN+rVV10": 4.32, "optB88-vdW": 3.89, "RPBE": 6.61, "range": "2.72 eV, 58% of their mean size (0.43 eV without RPBE)", "signs": "agree"}, "desorption": {"about": "Whole, by detailed balance with an ideal gas, assuming that every collision sticks with no barrier, on 15 sites a nm². It may react sooner. The adsorbate's atoms vibrate harmonically on a rigid slab, with imaginary modes and those under 50 cm⁻¹ raised to that, which understates the entropy of what is loosely bound.", "°C": [200, 300, 400], "rev-vdW-DF2_zero_point_change_on_adsorbing_eV": 0.08, "free_energy_of_adsorption_at_10_Pa_eV": {"rev-vdW-DF2": [-0.47, -0.15, 0.16], "r²SCAN+rVV10": [-0.86, -0.54, -0.22], "optB88-vdW": [-0.45, -0.13, 0.19]}, "log10_rate_constant_per_s": {"rev-vdW-DF2": [-1.1, 2.5, 5.0], "r²SCAN+rVV10": [-5.2, -0.9, 2.2], "optB88-vdW": [-0.8, 2.8, 5.3], "range": [4.4, 3.7, 3.1]}, "unbound_at_this_structure_or_too_weakly_bound_for_a_rate_in": ["RPBE"]}, "in_rev-vdW-DF2": {"bonded": "N to 1 Si (×2); C to 1 Co", "bonds_to_the_slab_Å": {"N5–Si(s)": [1.75], "C6–Co(s)": [2.1], "N11–Si(s)": [2.05]}, "own_bonds_Å": {"C1–N5": 1.45, "N5–C6": 1.46, "C6–C8": 1.53, "C8–N11": 1.49, "N11–C12": 1.49, "N11–C16": 1.49}, "bader_charge_e": -1.0, "bader_charges_e": {"C1": 0.34, "N5": -1.38, "C6": 0.12, "C8": 0.28, "N11": -1.12, "C12": 0.28, "C16": 0.26}, "work_function_eV": {"clean": 5.15, "with_it": 3.77}, "d_band_centre_of_the_bonded_atoms_when_clean_eV": -1.26, "largest_move_of_a_slab_atom_Å": 0.15, "wavenumbers_cm-1": "76 89 120 126 162 192 210 237 249 262 300 315 345 416 430 484 596 616 789 839 924 970 1000 1026 1075 1079 1088 1118 1150 1155 1190 1223 1267 1290 1335 1383 1393 1404 1414 1420 1424 1434 1443 1445 1456 2679 2871 2881 2923 2927 2932 2963 2990 3013 3019 3046 3056", "poses_and_their_eV_above_it_on_the_structures_mesh": [["N to 1 Si (×2); C to 1 Co", 0.0], ["N to 1 Si (×2); C to 1 Co and 1 Si", 0.01], ["N to 1 Co and 1 Si; C to 1 Si; N to 1 Si", 0.21]], "structure_Å": "C1 0.00 0.00 2.87; H2 1.09 -0.10 3.01; H3 -0.23 1.07 2.77; H4 -0.50 -0.37 3.78; N5 -0.46 -0.70 1.69; C6 -0.12 -2.11 1.51; H7 0.95 -2.24 1.80; C8 -0.84 -3.12 2.41; H9 -0.36 -4.10 2.26; H10 -0.76 -2.85 3.48; N11 -2.30 -3.30 2.11; C12 -2.81 -4.53 2.75; H13 -3.87 -4.66 2.49; H14 -2.71 -4.44 3.85; H15 -2.25 -5.40 2.38; C16 -3.08 -2.14 2.63; H17 -4.13 -2.27 2.36; H18 -2.96 -2.11 3.73; H19 -2.69 -1.21 2.19; Si(s) -0.47 -0.14 0.03; Co(s) -0.43 -2.42 -0.54; Si(s) -2.39 -3.45 0.07"}, "run_times": ["a search for a fragment's poses with the learned potential PET-MAD (127 atoms): 1,307 s on 16 vCPUs (AMD EPYC).", "relaxations with a learned potential, and not DFT (127 atoms): 31 s on one shared H100.", "rev-vdW-DF2 relaxation of a slab, 5 runs (108 to 127 atoms): 32 to 184 s each on 16 vCPUs (AMD EPYC).", "rev-vdW-DF2 single point on a slab, with a search for lower electronic states, 4 runs (108 to 127 atoms): 19 to 260 s each on 16 vCPUs (AMD EPYC).", "r²SCAN+rVV10 single point on a slab, with a search for lower electronic states, 2 runs (108 to 127 atoms): 115 to 200 s each on 16 vCPUs (AMD EPYC).", "optB88-vdW single point on a slab, with a search for lower electronic states, 2 runs (108 to 127 atoms): 45 to 47 s each on 16 vCPUs (AMD EPYC).", "RPBE single point on a slab, with a search for lower electronic states, 2 runs (108 to 127 atoms): 34 to 63 s each on 16 vCPUs (AMD EPYC).", "rev-vdW-DF2 force constants of an adsorbate by finite differences in the DFT code, 4 runs (127 atoms): 498 to 681 s each on 16 vCPUs (AMD EPYC)."]}